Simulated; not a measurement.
{"formula": "LaMgPdGe2", "space_group": "I-4m2", "property": "surface energy and work function", "of": {"face": "(1 0 3)", "terminations": ["half a plane of Mg, with Ge at 0.24 Å beneath it as cut", "half a plane of Mg, with Pd at 1.40 Å beneath it as cut"]}, "method": {"name": "r²SCAN on a slab", "program": "dft", "known_error": "In our r²SCAN tests, work functions were 0.2 eV too low on average and up to 0.7 (37 faces of 16 crystals), and five elements' mean surface energies within 21% of measurement; compounds' are untested."}, "notes": ["The surface stress is rough: in our test on one face of a metal, it went from 0.8 to 1.9 N/m with the mesh and the thickness.", "The cut leaves half of one plane on each side, and a face that ends in a whole plane can have very different values.", "The cut breaks 11.1 La–Ge (3.26 Å), 8.3 La–Mg (3.51 Å), 8.3 La–Pd (3.51 Å), 5.5 Mg–Ge (2.63 Å), 5.5 Mg–Pd (3.02 Å), 2.8 Ge–Ge (2.49 Å) and 2.8 Pd–Ge (2.63 Å) bonds per nm², for the two new faces together.", "The slab's two sides differ, so its energy and stress are their means, and any pair of numbers is in the order of the terminations.", "The slab is bare and stoichiometric. A learned potential (PET-OMat) chose its cut and starting positions, from which r²SCAN relaxed it, with its middle held. A reconstruction may have been missed, and no other thickness was tried."], "caution": "Some of these results are doubtful; see the notes after them.", "structure": {"cell": {"a": 4.265, "c": 11.148}, "sites": [["La", "2a", 0, 0, 0], ["Mg", "2c", 0, 0.5, 0.25], ["Pd", "2d", 0, 0.5, 0.75], ["Ge", "4e", 0, 0, 0.3882]], "relaxed_in": "r²SCAN", "starting_structure": "a calculated one from the Open Quantum Materials Database", "slab": {"atoms": 60, "thickness_A": 16.8, "surface_cell": {"a": 8.53, "b": 8.75, "gamma": 104.1}}}, "values": {"mean_surface_energy_J_per_m2": 1.12, "work_function_eV": [3.56, 3.42], "mean_tensile_surface_stress_averaged_over_directions_N_per_m": 1.2, "outer_atoms_move_out_from_slab_middle_A": [{"Mg": -0.18}, {"Mg": -0.32}]}, "ground_state": {"method": "r²SCAN", "program": "dft", "energy_above_hull_meV_per_atom": 0, "magnetic_order": "none"}, "notes_on_the_results": {"notes": ["Relaxing forms new Mg–Mg bonds of 2.64 Å.", "It moves Mg atoms by up to 3.0 Å, so the values are of a face that has rearranged, and may no longer end as it was cut.", "Another cut of this face gives 1.02 J/m², as the mean of its two sides."]}, "run_times": {"this_property": ["The learned potential PET-OMat, first guess at the structure, which DFT may not use (5 atoms): 8 s on 4 vCPUs (AMD EPYC).", "The learned potential PET-OMat, screening and relaxations of candidate slabs, 3 runs (at most 112 atoms): from 28 s (1 face) to 2.6 min (12 faces) on 16 vCPUs (AMD EPYC), summing to 3.9 min.", "r²SCAN relaxation in a fixed cell, 7 runs (cell with vacuum): from 41 s (15 atoms, 81 k-points, 5 steps) to 5.0 min (60 atoms, 25 k-points, 5 steps) on 16 vCPUs (Intel Xeon), summing to 17 min.", "r²SCAN single point, 10 runs: from 37 s (15 atoms, 169 k-points, cell with vacuum) to 8.8 min (60 atoms, 49 k-points, cell with vacuum) on 16 vCPUs (Intel Xeon), summing to 25 min.", "r²SCAN single point, 3 runs (5 atoms): from 1.7 min (2,028 k-points) to 2.8 min (2,184 k-points) on 4 vCPUs (Intel Xeon), summing to 6.7 min.", "Together these used 13 vCPU-hours.", "These runs were for 7 cuts of its faces together."]}}